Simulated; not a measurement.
{"formula": "BaCu8P4", "space_group": "I4/m", "property": "surface energy and work function", "of": {"face": "(3 1 0)", "termination": "Cu, with Cu at 0.19 Å and Cu at 0.50 Å beneath it as cut"}, "method": {"name": "r²SCAN on a slab", "program": "dft", "known_error": "In our r²SCAN tests, work functions were 0.2 eV too low on average and up to 0.7 (37 faces of 16 crystals), and five elements' mean surface energies within 21% of measurement; compounds' are untested."}, "notes": ["The surface stress is rough: in our test on one face of a metal, it went from 0.8 to 1.9 N/m with the mesh and the thickness.", "The cut breaks 19.5 Cu–Cu (2.62 to 2.72 Å), 9.8 Cu–P (2.25 to 2.40 Å) and 6.5 Ba–P (3.41 Å) bonds per nm², for the two new faces together.", "The slab is bare and stoichiometric. A learned potential (PET-OMat) chose its cut and starting positions, from which r²SCAN relaxed it. A reconstruction may have been missed, and no other thickness was tried."], "structure": {"cell": {"a": 10.145, "c": 3.835}, "sites": [["Ba", "2a", 0, 0, 0], ["Cu", "8h", 0.0128, 0.3664, 0], ["Cu", "8h", 0.2286, 0.6604, 0], ["P", "8h", 0.233, 0.4235, 0]], "relaxed_in": "r²SCAN", "starting_structure": "a measured one from the Crystallography Open Database", "slab": {"atoms": 52, "thickness_A": 12.8, "surface_cell": {"a": 3.84, "b": 16.15, "gamma": 83.2}}}, "values": {"surface_energy_J_per_m2": 0.83, "work_function_eV": 4.25, "tensile_surface_stress_averaged_over_directions_N_per_m": 0.6, "outer_atoms_move_out_from_slab_middle_A": {"Cu": -0.38}}, "ground_state": {"method": "r²SCAN", "program": "dft", "energy_above_hull_meV_per_atom": 0, "magnetic_order": "none"}, "run_times": {"this_property": ["The learned potential PET-OMat, first guess at the structure, which DFT may not use (13 atoms): 7 s on 4 vCPUs (Intel Xeon).", "The learned potential PET-OMat, screening and relaxations of candidate slabs, 4 runs (at most 112 atoms): from 61 s (1 face) to 9.0 min (15 faces) on 16 vCPUs (AMD EPYC), summing to 14 min.", "r²SCAN relaxation in a fixed cell, 4 runs (cell with vacuum): from 81 s (78 atoms, 16 k-points, 5 steps) to 6.7 min (78 atoms, 20 k-points, 7 steps) on 16 vCPUs (AMD EPYC), summing to 13 min.", "r²SCAN single point, 5 runs: from 85 s (78 atoms, 36 k-points, cell with vacuum) to 5.0 min (78 atoms, 30 k-points, cell with vacuum) on 16 vCPUs (AMD EPYC), summing to 13 min.", "r²SCAN single point (13 atoms, 1,260 k-points): 3.5 min on 4 vCPUs (Intel Xeon Platinum 8488C).", "r²SCAN single point (13 atoms, 1,224 k-points): 1.9 min on 16 vCPUs (AMD EPYC).", "Together these used 11 vCPU-hours.", "These runs were for 4 cuts of its faces together."]}}